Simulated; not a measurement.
{"formula": "YTi4Co5", "space_group": "P4/mmm", "property": "plasma frequency and Fermi velocity", "method": {"name": "r²SCAN", "program": "The DFT code and BoltzTraP2 26.3.1", "known_error": "In our tests on 28 metals, its plasma frequencies missed the measured ones by 13% in the median and were mostly too high, most of all in the magnets Fe and FeSn, at 1.7 and 2.6 times the measured."}, "notes": ["BoltzTraP2 interpolated the bands from 144 irreducible k-points. The sums over the Fermi surface are at 300 K, without spin–orbit coupling. The plasma frequency is Drude's, unscreened. All electrons are taken to have one mean free path λ, which isn't calculated. Correlations that make electrons heavier are left out.", "These are the figures of the magnetic order that is given, and can change much with that order.", "The remaining notes are on the crystal's structure and ground state.", "r²SCAN puts the magnetic metals Cr, Fe and Co too low in energy beside many of their compounds, so one that has been made can seem unstable, most of all where that element is among its competing phases.", "r²SCAN can give a metal moments that are too large, or that the real one lacks, and can choose the wrong order."], "caution": "The crystal's structure or ground state is in some doubt; see the notes after the results.", "values": {"plasma_frequency_eV": 3.45, "rms_fermi_velocity_1e5_m_per_s": 3.59, "resistivity_times_mean_free_path_1e-16_ohm_m2": 16.0, "lowest_plasma_frequency_eV": 2.78, "highest_plasma_frequency_eV": 3.73, "resistivity_times_mean_free_path_along_best_axis_1e-16_ohm_m2": 14.1, "resistivity_times_mean_free_path_along_worst_axis_1e-16_ohm_m2": 21.9, "spin_polarisation_of_current_percent": 66}, "structure": {"cell": {"a": 3.045, "c": 15.517}, "sites": [["Y", "1a", 0, 0, 0], ["Ti", "2g", 0, 0, 0.2125], ["Ti", "2g", 0, 0, 0.4046], ["Co", "1d", 0.5, 0.5, 0.5], ["Co", "2h", 0.5, 0.5, 0.1283], ["Co", "2h", 0.5, 0.5, 0.3112]], "relaxed_in": "r²SCAN", "starting_structure": "a calculated one from the Alexandria database"}, "ground_state": {"method": "r²SCAN", "program": "dft", "energy_above_hull_meV_per_atom": 32, "magnetic_order": "ferromagnetic", "kind_of_order_is_decided_in_this_method": false}, "notes_on_the_results": {"notes": ["The plasma frequency is 3.73 eV in the ab plane and 2.78 along c, with a root mean square of 3.45.", "The resistivity times λ is 14.1 × 10⁻¹⁶ Ω m² in the ab plane and 21.9 along c, with a harmonic mean of 16.0.", "The mean plasma frequency is 3.14 eV for the majority spin and 1.43 eV for the minority spin, which add in squares. In these sums the two spins have 0.41 and 0.10 states per eV and atom, with root-mean-square velocities of 3.62 and 3.42 × 10⁵ m/s. With one relaxation time, the current's spin polarisation is 66%, in favour of the majority spin.", "The remaining notes are on the crystal's structure and ground state.", "The magnetic order is undecided, since the lowest states are too close to rank with confidence."]}, "run_times": {"this_property": ["r²SCAN single point with band energies, 3 runs (10 atoms, 676 k-points, spin-polarised): from 16 s (bands at 144 k-points) to 32 s (bands at 320 k-points) on 16 vCPUs (AMD EPYC), summing to 68 s.", "BoltzTraP2, band interpolation and Boltzmann transport, 2 runs (10 atoms, 16 bands): 7 s (63 irreducible k-points) and 8 s (144 irreducible k-points) on 4 vCPUs (Intel Xeon).", "Together these used 19 vCPU-minutes."]}}